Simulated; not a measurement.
{"formula": "HgHF3", "space_group": "P2_1/c", "property": "orbital make-up of the electronic states", "method": {"name": "r²SCAN, with Löwdin's projections of the states", "program": "our DFT code", "known_error": "In our tests on 61 crystals, our DFT code and VASP agreed within 0.05 eV on a centre and 1 point on a share nine times in ten, but another choice of orbitals often changes a share by 10 to 60% of itself, and typically moves a centre by 0.1 eV, or by 0.3 for an early metal's d and 0.7 for a metal's p."}, "notes": ["Our DFT code projects the states on free atoms' orbitals, made orthogonal by Löwdin's method, and our own script averages over energy, so counts and shares are approximate.", "A shell's centre is the mean energy of the middle 80% of its filled states, over all its element's atoms, and its marks are the means around their 10% and 90% points. Its count includes its share of the bonds, so a formally empty shell has one too.", "What a shell has below the lowest energy that is counted, as in the 2s bands of N, O and F, is left out, so its count can be short.", "Energies are from the valence-band top, and states are counted down to −12 eV, or −17 for Hg 5d. A shell may have gaps between its marks, so its centre is a mean and needn't be a level. Weight in a distant band can pull a mark far out, and the centre too.", "The shares of the highest filled and the lowest empty state are means over any states that are degenerate with them. Those within 0.3 eV can differ, since a flatter band nearby can outweigh that state.", "These states are calculated without spin–orbit coupling, which would split Hg 5d.", "The remaining notes are on the crystal's structure and ground state.", "The gap of a halide in r²SCAN is typically 25 to 35% too narrow, by our tests.", "With spin–orbit coupling a gap in r²SCAN is usually too narrow, so it needn't be nearer the real one than the gap without."], "caution": "Some of these results are doubtful; see the notes after them.", "values": {"filled_shells": {"Hg 5d": {"electrons_per_atom": 9.9, "centre_eV": -3.45, "lower_mark_eV": -4.8, "upper_mark_eV": -0.9}, "H 1s": {"electrons_per_atom": 0.3, "centre_eV": -6.41, "lower_mark_eV": -6.6, "upper_mark_eV": -4.6}, "F 2p": {"electrons_per_atom": 5.7, "centre_eV": -2.48, "lower_mark_eV": -5.5, "upper_mark_eV": -0.7}}, "shares_within_0.3_eV_of_the_valence_band_top_percent": {"F 2p": 66, "Hg 5d": 32, "the rest": 2}, "shares_within_0.3_eV_of_the_conduction_band_bottom_percent": {"F 2p": 9, "H 1s": 4, "Hg 5d": 1, "the rest": 87}, "shares_of_the_highest_filled_state_percent": {"F 2p": 64, "Hg 5d": 35, "the rest": 2}, "shares_of_the_lowest_empty_state_percent": {"F 2p": 6, "H 1s": 4, "Hg 5d": 1, "the rest": 89}}, "structure": {"cell": {"a": 5.149, "b": 6.258, "c": 8.318, "beta": 112.64}, "sites": [["Hg", "4e", 0.1434, 0.1472, 0.2091], ["H", "4e", 0.2961, 0.5583, 0.0784], ["F", "4e", 0.1273, 0.1535, 0.9341], ["F", "4e", 0.2263, 0.6098, 0.9228], ["F", "4e", 0.3679, 0.5207, 0.2117]], "relaxed_in": "r²SCAN", "starting_structure": "a calculated one from the Alexandria database"}, "ground_state": {"method": "r²SCAN", "program": "our DFT code", "energy_above_hull_meV_per_atom": 23, "magnetic_order": "none"}, "notes_on_the_results": {"notes": ["The rest of the states lies in shells that aren't named, such as most elements' outer s, or in no orbital, as between the atoms. At the conduction-band bottom it is so large that the named shells are a poor description. Most metals' empty p shells aren't projected on, so their neighbours' counts and shares take in part of that weight."]}, "run_times": {"this_property": ["Our DFT code, r²SCAN single point with density of states (20 atoms, 80 k-points, 792-point k-mesh for the density of states): 19 s on 16 vCPUs (AMD EPYC)."]}}